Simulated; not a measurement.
{"formula": "TlI2Br6", "space_group": "C2/c", "property": "Bader charges", "method": {"name": "r²SCAN+rVV10, with Bader's analysis of the density", "program": "our DFT code", "known_error": "In our tests on over 100 crystals, our DFT code's and VASP's mean charges of an element differed by 0.01 e in the median, and by about 0.3 e at most, in perchlorates, where our DFT code's match a calculation with all the electrons."}, "notes": ["Sites are numbered by element in the order of the structure's list, and are given only where an element's atoms differ by 0.05 e or more.", "A Bader charge is not an oxidation state: in a salt it's usually smaller, and in an alloy it also counts how the atoms share the space.", "Our own script averages the atoms' charges, and gives any maximum of the density on a bond between two like atoms of a non-metal or metalloid to those atoms.", "Electrons between the atoms, as in an electride, count as an atom's unless the density has a maximum there.", "The values leave out spin–orbit coupling."], "caution": "The crystal's structure or ground state is in some doubt; see the notes after the results.", "structure": {"cell": {"a": 13.15, "b": 15.648, "c": 6.288, "beta": 97.57}, "sites": [["Tl", "4e", 0, 0.0796, 0.25], ["I", "8f", 0.1325, 0.3158, 0.4027], ["Br", "8f", 0.1356, 0.4286, 0.7006], ["Br", "8f", 0.1237, 0.0603, 0.615], ["Br", "8f", 0.1279, 0.1939, 0.0762]], "relaxed_in": "r²SCAN+rVV10", "starting_structure": "a calculated one from the Alexandria database"}, "values": {"mean_charges_e": {"Tl": 1.13, "I": 0.4, "Br": -0.32}, "charges_of_unlike_sites_e": {"Br1": -0.24, "Br2": -0.38, "Br3": -0.35}, "mean_basin_volumes_Å3": {"Tl": 19.6, "I": 39.9, "Br": 36.5}}, "ground_state": {"method": "r²SCAN+rVV10", "program": "our DFT code", "energy_above_hull_meV_per_atom": 52, "magnetic_order": "none"}, "notes_on_the_results": {"notes": ["The remaining notes are on the crystal's structure and ground state.", "The crystal's relaxation moved far from the starting structure.", "In our runs, under 1% of the halogen-rich crystals that began from a measured structure were metals without moments. So the real crystal may distort, split its valences or take moments, and have a gap, though HSE06 seldom opened one in such a metal's own structure."]}, "run_times": {"this_property": ["Our DFT code, r²SCAN+rVV10 single point with Bader charges (18 atoms, 144 k-points): 33 s on 16 vCPUs (Intel Xeon)."]}}